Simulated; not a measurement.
{"formula": "Gd2Mo4O15", "space_group": "P-1", "property": "relaxed structure and formation energy", "method": {"name": "r²SCAN", "program": "dft", "known_error": "On oxides and halides in our tests, it missed measured formation enthalpies by 0.07 eV per atom and volumes by 1% on average. Its competing phases and elements may have used one too. Put on one zero, their energies agreed within 0.13 meV per atom in nine of ten, but about one magnetic run in fifty ended in another state."}, "notes": ["A learned potential took the relaxation's first steps, and DFT finished it. No distortion of lower symmetry was looked for, except any that an order of spins or orbitals brings, so the crystal may be unstable against one.", "The hull is built from a list of measured and predicted phases of these elements, in the same method. Most of those were relaxed by a learned potential and then loosely by DFT, which in a few left the potential's cell as it was.", "In our tests the cohesive energies of 22 transition metals missed by 0.4 eV per atom on average, and a compound carries its elements' errors in proportion.", "A label such as Gd1 counts that element's sites, in the structure's order.", "The formation energy is relative to ferromagnetic hcp Gd, bcc Mo and O₂ molecules.", "Our list of phases has no other structure of this formula, so none was compared.", "The gap in r²SCAN is typically 20 to 30% too narrow, by our tests.", "r²SCAN can choose the wrong magnetic order, or give one to a crystal that really has none."], "caution": "Some of these results are doubtful; see the notes after them.", "structure": {"cell": {"a": 9.344, "b": 10.924, "c": 11.472, "alpha": 104.42, "beta": 109.26, "gamma": 108.98}, "sites": [["Gd", "2i", 0.2142, 0.5561, 0.5894], ["Gd", "2i", 0.2355, 0.7239, 0.1754], ["Gd", "2i", 0.3358, 0.1598, 0.7981], ["Mo", "2i", 0.0664, 0.3687, 0.2023], ["Mo", "2i", 0.0859, 0.8115, 0.4473], ["Mo", "2i", 0.0885, 0.032, 0.1818], ["Mo", "2i", 0.2666, 0.4823, 0.9188], ["Mo", "2i", 0.4153, 0.2771, 0.5187], ["Mo", "2i", 0.4765, 0.0654, 0.1337], ["O", "1a", 0, 0, 0], ["O", "2i", 0.0301, 0.4349, 0.3419], ["O", "2i", 0.0339, 0.6594, 0.4881], ["O", "2i", 0.0529, 0.4204, 0.8865], ["O", "2i", 0.0954, 0.0049, 0.8013], ["O", "2i", 0.1034, 0.1993, 0.666], ["O", "2i", 0.1085, 0.8783, 0.1671], ["O", "2i", 0.1199, 0.7132, 0.9491], ["O", "2i", 0.1485, 0.2452, 0.2251], ["O", "2i", 0.1892, 0.9655, 0.5939], ["O", "2i", 0.2197, 0.51, 0.1984], ["O", "2i", 0.2271, 0.8078, 0.3774], ["O", "2i", 0.2453, 0.1178, 0.3807], ["O", "2i", 0.2896, 0.5169, 0.7825], ["O", "2i", 0.3259, 0.1103, 0.1653], ["O", "2i", 0.3344, 0.3545, 0.9448], ["O", "2i", 0.3324, 0.786, 0.7524], ["O", "2i", 0.3409, 0.4035, 0.5474], ["O", "2i", 0.3836, 0.6447, 0.0655], ["O", "2i", 0.4156, 0.0596, 0.9602], ["O", "2i", 0.4159, 0.6649, 0.5213], ["O", "2i", 0.4535, 0.9268, 0.198], ["O", "2i", 0.4739, 0.2353, 0.6619]], "relaxed_in": "r²SCAN", "before_relaxation": {"source": "a measured one from the Crystallography Open Database", "space_group": "P-1", "cell": {"a": 9.341, "b": 10.883, "c": 11.438, "alpha": 104.17, "beta": 109.29, "gamma": 109.27}, "sites": [["Gd", "2i", 0.2148, 0.556, 0.5898], ["Gd", "2i", 0.2358, 0.7232, 0.1756], ["Gd", "2i", 0.3372, 0.16, 0.7988], ["Mo", "2i", 0.0666, 0.3681, 0.2023], ["Mo", "2i", 0.0858, 0.8116, 0.4479], ["Mo", "2i", 0.0884, 0.0322, 0.1819], ["Mo", "2i", 0.2666, 0.4814, 0.9198], ["Mo", "2i", 0.4155, 0.2768, 0.5191], ["Mo", "2i", 0.4744, 0.0663, 0.1334], ["O", "1a", 0, 0, 0], ["O", "2i", 0.0289, 0.4337, 0.3406], ["O", "2i", 0.0331, 0.6579, 0.4873], ["O", "2i", 0.0535, 0.4203, 0.8874], ["O", "2i", 0.0939, 0.0031, 0.8003], ["O", "2i", 0.1023, 0.1969, 0.6637], ["O", "2i", 0.1075, 0.8792, 0.1673], ["O", "2i", 0.1192, 0.7151, 0.9494], ["O", "2i", 0.1508, 0.2458, 0.2258], ["O", "2i", 0.19, 0.9642, 0.5951], ["O", "2i", 0.2209, 0.5104, 0.1994], ["O", "2i", 0.2249, 0.8073, 0.377], ["O", "2i", 0.2451, 0.1178, 0.3822], ["O", "2i", 0.289, 0.5142, 0.7826], ["O", "2i", 0.3282, 0.1131, 0.1673], ["O", "2i", 0.3323, 0.3525, 0.9458], ["O", "2i", 0.3334, 0.7862, 0.7547], ["O", "2i", 0.3418, 0.403, 0.5487], ["O", "2i", 0.3837, 0.645, 0.0666], ["O", "2i", 0.4107, 0.0574, 0.9592], ["O", "2i", 0.4163, 0.6648, 0.5213], ["O", "2i", 0.4505, 0.9255, 0.1956], ["O", "2i", 0.475, 0.2346, 0.6619]]}}, "values": {"formation_energy_eV_per_atom": -2.581, "energy_above_hull_meV_per_atom": 0, "cohesive_energy_eV_per_atom": 6.07, "band_gap_eV": 2.8, "gap_is_direct": false, "least_direct_gap_eV": 2.83, "density_g_per_cm3": 4.88, "volume_Å3_per_atom": 15.21, "magnetic_order": "antiferromagnetic", "kind_of_order_is_decided_in_this_method": false, "net_moment_μB_per_formula_unit": 0.0, "dimensions_of_bonding": 3, "is_polar": false, "nearest_neighbours_Å": {"Mo–O": 1.72, "Gd–O": 2.29}, "neighbours": {"Gd1 and Gd3": "8 O at 2.29 to 2.67 Å", "Gd2": "8 O at 2.31 to 2.55 Å", "Mo1, Mo2, Mo4 and Mo5": "4 O at 1.75 to 1.80 Å [MoO₄ tetrahedron, angles 107 to 113°]", "Mo3": "6 O at 1.72 to 2.19 Å [MoO₆ octahedron, uneven bonds, angles 78 to 102°]", "Mo6": "5 O (4 at 1.75 to 1.86 and 1 at 2.22 Å)", "O1": "2 Mo at 1.86 Å (180° apart)", "O2, O3, O19, O22 and O23": "1 Mo at 1.77 to 1.83 Å and 2 Gd at 2.36 to 2.67 Å", "O4, O5, O6, O7, O8, O10, O11, O12, O14, O16, O17, O18 and O21": "1 Mo at 1.72 to 1.76 Å and 1 Gd at 2.29 to 2.44 Å", "O9, O13 and O15": "2 Mo (1 at 1.75 to 1.80 and 1 at 2.02 to 2.19 Å) (144 to 145° apart)", "O20": "2 Mo at 1.86 and 2.22 Å and 1 Gd at 2.42 Å"}, "shortest_distances_of_other_pairs_Å": {"Mo–Mo": 3.28, "Gd–Gd": 3.45, "Gd–Mo": 3.55}, "lowest_mixture_of_other_formulas": [{"formula": "Gd2Mo3O12", "space_group": "C2/c", "share_of_atoms": 0.809, "formation_energy_eV_per_atom": -2.701, "structure_is_from": "the Materials Project"}, {"formula": "MoO3", "space_group": "P2_1/c", "share_of_atoms": 0.191, "formation_energy_eV_per_atom": -2.069, "structure_is_from": "the Materials Project"}], "energy_above_that_mixture_meV_per_atom": 0}, "measured": ["Measured at 296 K: a = 9.341 Å, b = 10.883 Å, c = 11.438 Å, α = 104.17°, β = 109.29° and γ = 109.27° (Naruke and Yamase, Inorganic Chemistry, 2002; COD 4318934). The relaxed volume is 0.8% larger. In the measured cell, the relaxed fractional coordinates put every atom within 0.04 Å of its measured place.", "Measured: volume 15.09 Å³/atom (296 K, diffraction)."], "notes_on_the_results": {"notes": ["The lowest orders that were compared lie within 1 meV per magnetic atom of each other, so in this method the crystal would order only below about 10 K, if at all, unless other pairs of spins couple more strongly.", "Through their 8 O, Gd1 and Gd2 each share a face with 1 Gd, and corners with 8 Mo. Through its 8 O, Gd3 shares a face with 1 Gd, an edge with 1 Mo, and corners with 7 Mo. Through its 4 to 6 O, each Mo shares edges with 0 to 1 Gd and 0 to 1 Mo, and corners with 2 to 5 Gd and 0 to 4 Mo (Mo–O–Mo 144 to 180°).", "The MoO₃ in the mixture lies 28 meV per atom below a measured form, which is in space group Pnma (COD 9014987).", "The relaxed crystal is itself among the listed phases, one from the Materials Project, and the Materials Project or the COD lists a sample in its space group.", "The magnetic order is undecided, since the lowest states are too close to rank with confidence.", "The band gap is indirect, from the zone-boundary point k = (0.5, 0, −0.5) to the zone-boundary point k = (0.5, −0.5, 0). The least direct gap lies at the zone-boundary point k = (0.5, 0, −0.5). Here k is in the reciprocal axes of the conventional cell."]}, "run_times": {"relaxation_and_ground_state": ["The learned potential PET-OMat, first guess at the structure, which DFT may not use (63 atoms): 34 s on 4 vCPUs (AMD EPYC).", "r²SCAN single point, 2 runs (63 atoms, 12 k-points, spin-polarised): 54 s (light settings) and 80 s on 4 vCPUs.", "r²SCAN single point, 47 runs (spin-polarised): from 16 s (63 atoms, 12 k-points, light settings) to 2.7 min (63 atoms, 48 k-points) on 16 vCPUs, summing to 38 min.", "r²SCAN single point, 2 runs (spin-polarised): 5 s (126 atoms, 6 k-points, light settings) and 7 s (63 atoms, 48 k-points) on one H100 GPU.", "r²SCAN relaxation (63 atoms, 12 k-points, spin-polarised, 7 steps): 57 s on 16 vCPUs (AMD EPYC).", "r²SCAN single point with band energies, 2 runs (63 atoms, 48 k-points, spin-polarised): 10 s (bands at 32 k-points) and 10 s (bands at 37 k-points) on one H100 GPU.", "Together these used 11 vCPU-hours and 31 s of an H100."]}}